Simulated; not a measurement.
{"material": "amorphous C₆₃H₃₇ at 2.652 g/cm³", "family": "covalent amorphous films", "design": {"base": "C", "second": "H", "second_percent": 37, "third": null, "third_percent": 0, "fourth": null, "fourth_percent": 0, "packing": 102}, "nominal_atomic_percent": {"C": 63.0, "H": 37.0}, "method": "One cell of this glass, which learned potentials quenched from the melt and DFT then relaxed. One cell's values scatter about the glass's. Springs hindered gas molecules from forming while it was hot, and where there is Si they also hinder any O from bonding to C or H. The density is an input. So fast a quench leaves far more dangling bonds than a real film has, and the composition may really crystallise or unmix. VASP then calculated the cells in r²SCAN+rVV10 at one k-point, without spin. A cell counts as relaxed if no force is over 0.15 eV/Å. A learned potential proposes how the ions follow a strain or a field, and directions in which it slides are pinned. That can leave one cell's modulus a fifth too high. The moduli are Voigt's averages, an upper bound. Neighbours are counted within 0.4 Å of the sum of their covalent radii but not across four-membered rings, and their means are over the atoms other than hydrogen. The mean bond length averages each kind of bond's median, and leaves out bonds to hydrogen. The formation energy is from the elements' crystals and molecules, whose runs had their own cutoff and k-meshes, with no correction. The electrons' responses are plain r²SCAN's. The spectrum is of independent electrons on a finer mesh, with the empty bands raised by HSE06's shift. The index is at 633 nm, from ε∞ in a finite field, with that spectrum's dispersion. A defect's absorption can pull a cell's index below √ε∞.", "check_against_measurements": {"summary": "Against measurements on deposited films, at their measured densities, this method's mean error, and its root-mean-square error in a change, were: Young's modulus 15% high and 31% (9 cases, and 4 with no value); index 31% high and 76% (10 cases, and 7 with no value); dielectric constant κ 4% low and 23% (13 cases, and 1 with no value). Over amorphous materials of all sorts, they were 1% high and 2% for 50 bond lengths, and 1% high and 13% for 53 coordination numbers. The index did no better than predicting no change. No formation energy or thermal conductivity was compared.", "properties": {"Young's modulus": {"bar": "missed, with an error in a change of 31%, against a bar of 22% and 143% for predicting no change", "least_change_taken_as_resolved": "37%"}, "dielectric constant κ": {"bar": "missed, with an error in a change of 23%, against a bar of 15% and 40% for predicting no change", "least_change_taken_as_resolved": "27%"}, "mean bond length": {"bar": "missed, with an error in a change of 2.7% among films, against a bar of 2% and 22% for predicting no change", "least_change_taken_as_resolved": "4%"}, "mean coordination number": {"bar": "missed, with an error in a change of 13% (15% among films), against a bar of 10% and 69% for predicting no change", "least_change_taken_as_resolved": "17%"}}, "failed": {"refractive index": "an error in a change of 76%, against a bar of 3.5% and 18% for predicting no change"}}, "atoms_in_the_cell": {"C": 85, "H": 50}, "density_g_per_cm3": 2.652, "youngs_modulus_gpa": 482.049, "mean_coordination": 3.835, "mean_bond_length_angstrom": 1.505, "formation_energy_ev_per_atom": 0.292, "pressure_gpa": 31.054, "bulk_modulus_gpa": 299.368, "shear_modulus_gpa": 195.696, "failures": [], "structure_from_the_learned_potential": {"cubic_cell_side_angstrom": 8.754, "positions_angstrom": {"C": [[2.901, 2.063, 4.786], [2.547, 1.595, 6.139], [2.658, 4.851, 6.657], [7.709, 8.073, 0.626], [7.98, 3.362, 0.14], [7.0, 4.447, 0.118], [6.795, 5.393, 7.698], [4.255, 6.66, 6.97], [8.682, 5.995, 1.411], [8.614, 7.046, 5.223], [4.842, 7.725, 2.302], [8.352, 2.852, 1.335], [1.035, 4.247, 4.863], [7.805, 7.967, 4.406], [0.977, 0.662, 4.047], [3.375, 7.992, 2.6], [1.897, 2.434, 2.51], [7.326, 5.597, 1.099], [6.052, 5.489, 1.803], [1.436, 6.319, 3.321], [5.636, 1.525, 7.495], [1.233, 4.816, 3.364], [7.301, 8.359, 7.025], [3.878, 1.116, 4.15], [7.995, 6.691, 0.303], [3.584, 2.482, 0.669], [0.712, 1.923, 1.591], [2.259, 0.264, 0.407], [2.329, 4.244, 5.516], [2.71, 6.578, 2.489], [7.79, 7.485, 3.004], [2.707, 0.34, 1.807], [4.027, 5.151, 7.162], [5.643, 3.311, 4.359], [1.901, 7.61, 0.133], [7.484, 2.866, 6.638], [7.494, 3.067, 2.397], [1.289, 1.479, 0.272], [1.889, 8.427, 4.643], [3.779, 4.197, 2.291], [1.821, 4.015, 0.838], [7.609, 0.347, 8.326], [8.094, 6.16, 7.655], [4.442, 5.554, 4.248], [2.278, 0.145, 6.067], [2.594, 6.521, 0.934], [7.045, 3.903, 4.425], [0.066, 4.736, 5.881], [0.53, 2.882, 4.49], [5.779, 4.105, 1.021], [1.587, 2.003, 3.929], [0.413, 5.28, 7.127], [2.175, 3.91, 2.331], [4.283, 3.907, 0.835], [8.337, 7.337, 6.707], [1.711, 5.289, 7.561], [4.087, 6.367, 0.558], [8.332, 0.585, 4.567], [7.274, 1.571, 4.165], [2.329, 5.215, 0.152], [6.373, 1.143, 8.697], [4.573, 7.309, 8.284], [4.352, 1.743, 2.873], [0.332, 6.91, 2.49], [3.254, 8.475, 3.998], [4.861, 6.329, 1.827], [0.117, 1.289, 8.034], [3.821, 5.008, 8.674], [5.033, 4.377, 6.402], [7.48, 4.115, 5.818], [4.626, 4.168, 4.988], [2.244, 2.758, 0.049], [3.185, 1.767, 1.981], [7.906, 2.873, 3.792], [6.446, 2.07, 6.42], [6.176, 3.242, 2.09], [5.08, 0.814, 4.92], [3.303, 3.52, 4.79], [1.333, 7.018, 4.716], [6.398, 4.975, 6.392], [3.927, 5.603, 2.792], [6.027, 1.928, 5.033], [5.034, 3.104, 2.985], [8.457, 2.7, 7.702], [7.468, 8.404, 1.891]], "H": [[8.54, 0.759, 5.626], [6.585, 1.973, 0.586], [5.068, 3.411, 6.844], [3.355, 1.81, 6.824], [7.081, 6.67, 3.048], [4.983, 6.895, 6.206], [4.937, 2.308, 7.73], [7.178, 0.354, 6.272], [5.09, 1.101, 2.416], [2.152, 7.353, 7.87], [3.708, 6.068, 4.841], [0.253, 4.638, 2.94], [5.711, 0.523, 0.522], [4.834, 0.323, 5.838], [0.804, 7.765, 2.034], [4.188, 1.773, 0.159], [6.341, 7.878, 7.073], [0.853, 7.481, 0.186], [6.784, 1.157, 3.31], [0.513, 0.889, 7.126], [6.796, 7.904, 4.798], [0.275, 1.082, 2.118], [5.623, 7.488, 8.454], [1.565, 8.58, 6.784], [7.158, 4.863, 3.933], [0.666, 5.343, 1.077], [2.341, 3.06, 7.78], [6.217, 5.238, 2.834], [0.513, 7.686, 7.109], [1.932, 6.475, 5.433], [5.575, 0.046, 4.352], [7.155, 0.659, 2.04], [0.274, 2.429, 5.442], [3.199, 8.416, 6.318], [1.694, 2.157, 6.474], [3.118, 3.765, 3.78], [6.389, 5.875, 5.772], [3.319, 7.019, 6.598], [5.353, 6.142, 4.323], [4.116, 8.277, 8.378], [5.22, 8.379, 1.544], [6.046, 6.053, 8.073], [8.232, 6.039, 5.026], [5.448, 7.844, 3.184], [0.61, 3.178, 7.347], [0.767, 4.029, 0.738], [1.752, 0.316, 2.393], [5.021, 0.69, 7.216], [3.058, 0.541, 8.484], [3.858, 7.808, 4.596]]}}, "structure_relaxed_by_dft": {"cubic_cell_side_angstrom": 8.754, "positions_angstrom": {"C": [[2.891, 2.061, 4.781], [2.552, 1.598, 6.143], [2.669, 4.838, 6.664], [7.706, 8.069, 0.624], [7.988, 3.359, 0.122], [7.013, 4.455, 0.114], [6.801, 5.399, 7.692], [4.268, 6.668, 6.964], [8.7, 6.018, 1.42], [8.601, 7.04, 5.217], [4.861, 7.719, 2.322], [8.351, 2.862, 1.324], [1.047, 4.236, 4.866], [7.79, 7.967, 4.411], [0.966, 0.654, 4.055], [3.381, 7.986, 2.606], [1.906, 2.434, 2.505], [7.343, 5.587, 1.089], [6.054, 5.466, 1.797], [1.441, 6.322, 3.331], [5.628, 1.53, 7.5], [1.249, 4.805, 3.358], [7.263, 8.341, 7.029], [3.874, 1.116, 4.148], [8.007, 6.688, 0.311], [3.582, 2.475, 0.665], [0.713, 1.923, 1.592], [2.253, 0.27, 0.392], [2.339, 4.235, 5.522], [2.713, 6.579, 2.486], [7.787, 7.485, 3.007], [2.705, 0.332, 1.798], [4.042, 5.153, 7.162], [5.641, 3.323, 4.346], [1.913, 7.611, 0.113], [7.484, 2.858, 6.62], [7.499, 3.075, 2.39], [1.279, 1.481, 0.267], [1.889, 8.425, 4.67], [3.812, 4.178, 2.294], [1.838, 4.019, 0.846], [7.589, 0.343, 8.321], [8.101, 6.157, 7.657], [4.433, 5.568, 4.246], [2.289, 0.143, 6.08], [2.601, 6.527, 0.932], [7.052, 3.912, 4.409], [0.076, 4.725, 5.88], [0.529, 2.864, 4.482], [5.779, 4.1, 1.01], [1.594, 1.998, 3.915], [0.422, 5.283, 7.13], [2.204, 3.908, 2.327], [4.29, 3.897, 0.826], [8.324, 7.34, 6.705], [1.719, 5.301, 7.562], [4.091, 6.373, 0.564], [8.319, 0.586, 4.6], [7.259, 1.571, 4.177], [2.341, 5.221, 0.153], [6.359, 1.149, 8.707], [4.568, 7.322, 8.285], [4.345, 1.742, 2.868], [0.337, 6.924, 2.498], [3.25, 8.47, 4.005], [4.872, 6.328, 1.827], [0.103, 1.277, 8.024], [3.83, 5.013, 8.673], [5.046, 4.391, 6.391], [7.48, 4.127, 5.802], [4.631, 4.184, 4.98], [2.246, 2.758, 0.048], [3.182, 1.761, 1.973], [7.904, 2.862, 3.788], [6.426, 2.095, 6.426], [6.174, 3.237, 2.087], [5.068, 0.828, 4.929], [3.314, 3.527, 4.789], [1.327, 7.016, 4.728], [6.407, 4.987, 6.379], [3.933, 5.607, 2.783], [6.014, 1.954, 5.024], [5.008, 3.111, 2.969], [8.452, 2.688, 7.686], [7.473, 8.408, 1.888]], "H": [[8.485, 0.746, 5.666], [6.566, 1.982, 0.598], [5.088, 3.423, 6.836], [3.366, 1.818, 6.822], [7.077, 6.67, 3.048], [5.012, 6.904, 6.212], [4.906, 2.297, 7.738], [7.096, 0.304, 6.257], [5.083, 1.097, 2.409], [2.177, 7.35, 7.853], [3.686, 6.064, 4.843], [0.277, 4.61, 2.922], [5.689, 0.525, 0.521], [4.793, 0.38, 5.862], [0.799, 7.777, 2.028], [4.189, 1.762, 0.156], [6.32, 7.83, 7.109], [0.864, 7.465, 0.155], [6.776, 1.157, 3.316], [0.514, 0.866, 7.123], [6.779, 7.891, 4.8], [0.287, 1.092, 2.149], [5.611, 7.527, 8.468], [1.607, 8.585, 6.831], [7.182, 4.873, 3.913], [0.704, 5.386, 1.091], [2.349, 3.069, 7.782], [6.237, 5.25, 2.834], [0.488, 7.725, 7.104], [1.906, 6.466, 5.457], [5.555, 0.033, 4.399], [7.165, 0.666, 2.033], [0.271, 2.418, 5.434], [3.222, 8.429, 6.32], [1.697, 2.15, 6.491], [3.112, 3.776, 3.793], [6.398, 5.89, 5.763], [3.338, 7.025, 6.572], [5.338, 6.172, 4.324], [4.093, 8.282, 8.366], [5.265, 8.375, 1.579], [6.052, 6.058, 8.068], [8.208, 6.048, 4.981], [5.462, 7.822, 3.211], [0.602, 3.165, 7.309], [0.789, 4.036, 0.786], [1.757, 0.298, 2.356], [5.03, 0.677, 7.225], [3.041, 0.557, 8.461], [3.859, 7.809, 4.611]]}}, "run_times": ["melt and quenches on learned NEPs in LAMMPS, and an anneal on PET-MAD-S 1.6, 6 runs (135 to 136 atoms): 7,649 to 9,229 s each on 4 vCPUs (AMD EPYC).", "r²SCAN+rVV10 relaxation in VASP, 6 runs (135 to 136 atoms): 283 to 5,090 s each on 16 vCPUs (AMD EPYC, Intel Xeon).", "r²SCAN response to a field in VASP, with no result, 3 runs: 44 to 219 s each on 16 vCPUs (AMD EPYC, Intel Xeon).", "r²SCAN+rVV10 elastic constants in VASP, 6 runs (135 to 136 atoms): 622 to 1,394 s each on 16 vCPUs (AMD EPYC, Intel Xeon).", "HSE06 levels in VASP, 4 runs (135 atoms): 87 to 355 s each on 16 vCPUs (AMD EPYC, Intel Xeon).", "r²SCAN optical spectrum in VASP, 4 runs (135 atoms): 250 to 771 s each on 16 vCPUs (AMD EPYC, Intel Xeon).", "r²SCAN response to a field in VASP (135 atoms): 1,487 s on 16 vCPUs (AMD EPYC).", "r²SCAN+rVV10 force constants in VASP (135 atoms): 850 s on 16 vCPUs (AMD EPYC)."]}